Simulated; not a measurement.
{"formula": "RbGaCl4", "space_group": "Pnma", "property": "refractive index and optical absorption", "method": {"name": "r²SCAN+rVV10 by independent particles, moved to HSE06's gap, without excitons, local fields, phonons or spin–orbit coupling", "program": "dft", "known_error": "In our tests on 54 crystals with direct gaps over 1.2 eV, it missed the refractive index measured below the gap by 3% on average, while Abbe numbers were about a quarter too high, and absorption near the edge was often only half the measured."}, "notes": ["The onsets rest on HSE06's gap, which is too narrow in such halides, and leave out excitons, which lower a real edge and so take back part of that error. In our tests on five, that gap lay from 1.5 eV under the measured edge of absorption to 0.3 above it.", "The remaining notes are on the crystal's structure and ground state.", "The gap of a halide in r²SCAN+rVV10 is typically 25 to 35% too narrow, by our tests."], "values": {"refractive_index_at_long_wavelengths": 1.64, "electronic_permittivity": 2.7, "refractive_index_at_589_nm": 1.66, "refractive_index_at_589_nm_by_polarisation": {"along a": 1.67, "along b": 1.66, "along c": 1.66}, "birefringence_at_long_wavelengths": 0.012, "birefringence_at_589_nm": 0.012, "abbe_number": 47, "onset_of_direct_absorption_at_1_per_μm_eV": 6.19, "onset_above_band_gap_eV": 0.13, "onset_of_direct_absorption_at_10_per_μm_eV": 6.57, "direct_absorption_at_589_nm_per_μm": 0, "efficiency_of_an_ideal_solar_cell_0.5_μm_thick_by_direct_absorption_percent": 0.0}, "structure": {"cell": {"a": 10.961, "b": 6.985, "c": 9.237}, "sites": [["Rb", "4c", 0.1835, 0.25, 0.181], ["Ga", "4c", 0.0696, 0.25, 0.6892], ["Cl", "4c", 0.2321, 0.25, 0.5541], ["Cl", "4c", 0.4012, 0.25, 0.9349], ["Cl", "8d", 0.077, -0.0008, 0.8298]], "relaxed_in": "r²SCAN+rVV10", "starting_structure": "a measured one from the Crystallography Open Database"}, "ground_state": {"method": "r²SCAN+rVV10", "program": "dft", "energy_above_hull_meV_per_atom": 0, "magnetic_order": "none"}, "notes_on_the_results": {"notes": ["Every transition is moved up by 0.90 eV, which makes the least direct gap 6.06 eV, as in HSE06. That is also its band gap.", "The transition across r²SCAN+rVV10's least direct gap, at Γ, is weak: its Kane energy 2|p|²/m is 0.09 eV, as a mean over polarisations (0.00 along a, 0.26 along b and 0.00 along c). The first transition at that point whose mean Kane energy is 1 eV or more lies 0.13 eV higher.", "Some polarisation reaches 1 per μm at 6.16 eV, and at 6.34 eV all of them do, a spread of 0.17 eV. By axis, it is first reached at 6.34 eV along a, 6.16 eV along b and 6.21 eV along c.", "Up to 13 eV, the mean ε₂, smoothed, has peaks of 1.8 at 7.3 eV, 5.4 at 9.2 eV and 4.0 at 11.6 eV."]}, "run_times": {"this_property": ["HSE06 single point with band energies (24 atoms, 12 k-points, bands at 6 k-points): 30 s on 32 vCPUs (AMD EPYC).", "r²SCAN+rVV10 single point with independent-particle optics, 2 runs (24 atoms, 24 k-points): 45 s (1 k-point for the optics, 68 empty bands) and 12 min (124 empty bands) on 4 vCPUs (AMD EPYC).", "Together these used 69 vCPU-minutes."]}}